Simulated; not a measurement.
{"formula": "KYbS2", "space_group": "R-3m", "property": "magnetic ground state among collinear orders", "method": {"name": "r²SCAN", "program": "dft", "known_error": "On compounds of Ce, Yb and the actinides in our tests, it told rightly whether a magnet has a net moment or is an antiferromagnet in 29 of 41, and gave moments to 30 of 43 that have no magnetic order."}, "notes": ["The moments are spins alone, and a site's is that within a sphere whose radius is about 0.4 of its atom's shortest bond.", "The values with spin–orbit coupling rest on a further run, with no atom moved and the spins started along c. All the others leave it out.", "r²SCAN binds trivalent Yb too weakly, by about 0.6 eV for each Yb atom beyond its usual error, and divalent YbCl₂ by 0.4, in our tests against measurement. It also puts Yb's filled 4f levels too high, which narrows the gap of a compound of divalent Yb or closes it.", "r²SCAN can give a metal moments that are too large, or that the real one lacks, and can choose the wrong order."], "caution": "Some of these results are doubtful; see the notes after them.", "values": {"magnetic_order": "antiferromagnetic", "kind_of_order_is_decided_in_this_method": true, "net_moment_μB_per_formula_unit": 0.0, "site_moments_μB": {"Yb": [0.77, -0.77]}, "with_spin_orbit": {"sizes_of_spin_moments_μB": {"Yb": 0.69}}, "without_it_on_the_same_k_points": {"sizes_of_spin_moments_μB": {"Yb": 0.77}}, "list_of_orders": [{"order": "the ground state's order (spins opposed in 2/3 of the Yb–Yb pairs at 4.02 Å, 1/3 at 6.96 Å and 1/3 at 7.59 Å)", "energy_meV_per_magnetic_atom": -5.1}, {"order": "spins opposed in 2/3 of the Yb–Yb pairs at 4.02 Å, 2/3 at 6.96 Å and 2/3 at 7.59 Å", "energy_meV_per_magnetic_atom": -5.0}, {"order": "spins opposed in 2/3 of the Yb–Yb pairs at 4.02 Å, 2/3 at 6.96 Å and 1/3 at 7.59 Å", "energy_meV_per_magnetic_atom": -4.9}, {"order": "spins opposed in none of the Yb–Yb pairs at 4.02 Å, none at 6.96 Å and all at 7.59 Å", "energy_meV_per_magnetic_atom": -0.5}, {"order": "parallel spins", "energy_meV_per_magnetic_atom": 0}]}, "structure": {"cell": {"a": 4.018, "c": 21.696}, "sites": [["K", "3a", 0, 0, 0], ["Yb", "3b", 0, 0, 0.5], ["S", "6c", 0, 0, 0.2327]], "relaxed_in": "r²SCAN", "starting_structure": "a measured one from the Crystallography Open Database"}, "ground_state": {"method": "r²SCAN", "program": "dft", "energy_above_hull_meV_per_atom": 0}, "notes_on_the_results": {"notes": ["By their coarse meshes of k-points, the list's energies can be several meV off.", "Spins are opposed in 2/3 of the Yb–Yb pairs at 4.02 Å. The spins form (110) layers 2.0 Å apart, two up and two down.", "This is the lowest state found from ten collinear starts. The list's distances and energies, per Yb, are from rougher runs with fewer k-points, on the structure relaxed from parallel spins. With the full k-points, and relaxed only where that promised a gain, this state lies 5.2 meV per Yb below parallel spins. Relaxing this order promised next to no gain, so its structure is the one to which the parallel start relaxed. The list leaves out the state without moments, which lies at +261.", "With an open 4f shell on Yb, the crystal may really have a gap: in our tests r²SCAN left none in NaYbS₂, to which HSE06 gave 2.2 eV."]}}